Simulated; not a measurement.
{"formula": "SrLaMgTaO6", "space_group": "Pc", "property": "point defect", "of": {"defect": "W on Ta's site"}, "method": {"name": "HSE06 supercell at one k-point, with the atoms held where r²SCAN left them after a search in PBEsol, and corrected for its size", "program": "VASP 6.6.1, with our DFT code for the band gap and the permittivities, and pydefect 0.10.1 for the correction"}, "notes": ["Charges from +1 to −3 were calculated, in a supercell of 80 atoms whose images lie 11.3 Å apart. There, at one mean-value k-point, away from Γ, VASP relaxed 22 defect structures with PBEsol, and then, with r²SCAN, the best at each charge that the defect held. A relaxation stops, often at its first step in the second functional, once it is predicted to gain under 4 meV more in the first or 8 meV in the second, and that gain is counted. One that runs out of steps may have up to 50 meV left. The size correction (after Kumagai and Oba) uses a static permittivity of 23 to 25 by axis.", "Where W has a partly filled d or f shell, its levels are less sure, since its structures and spins come from semilocal functionals, and a hybrid too can misplace such a shell. Much of the conduction-band bottom lies on La, whose 4f levels r²SCAN misplaces, so the defect's levels are less sure than usual.", "Each charge's spin was chosen at a k-point that splits degenerate levels, and in PBEsol unless another came close there, so a higher one may be the true one. Only the nearest neighbours are listed, so longer bonds may be left out.", "Spin–orbit coupling is left out, though it is strong in the 5d shell of W, so any level or spin that involves that shell is less sure.", "The remaining notes are on the crystal's structure and ground state.", "In a wide-gap oxide of Ti, V, Nb, Ta, Mo or W, the gap in r²SCAN is typically 0 to 15% below the measured edge of absorption, by our tests."], "caution": "Some of these results are doubtful; see the notes after them.", "structure": {"cell": {"a": 5.629, "b": 5.666, "c": 9.751, "beta": 125.24}, "sites": [["Sr", "2a", 0, 0.2248, 0], ["La", "2a", 0.4856, 0.2854, 0.4982], ["Mg", "2a", 0.2448, 0.248, 0.7501], ["Ta", "2a", 0.7448, 0.247, 0.2497], ["O", "2a", 0.0004, 0.4804, 0.7882], ["O", "2a", 0.068, 0.0427, 0.2914], ["O", "2a", 0.4407, 0.4652, 0.2169], ["O", "2a", 0.5013, 0.0345, 0.7092], ["O", "2a", 0.5651, 0.2691, 0.0067], ["O", "2a", 0.9074, 0.2355, 0.4943]], "relaxed_in": "r²SCAN", "starting_structure": "a calculated one from the Materials Project"}, "values": {"host_band_gap_eV": 5.8, "stable_charges": [1, 0, -1, -2], "transition_levels": [{"charges": "+1/0", "above_valence_band_eV": 3.88, "below_conduction_band_eV": 1.92}, {"charges": "0/-1", "above_valence_band_eV": 4.41, "below_conduction_band_eV": 1.39}, {"charges": "-1/-2", "above_valence_band_eV": 4.97, "below_conduction_band_eV": 0.83}]}, "ground_state": {"method": "r²SCAN", "program": "our DFT code", "energy_above_hull_meV_per_atom": 0, "magnetic_order": "none"}, "notes_on_the_results": {"notes": ["VASP then ran HSE06 on five of the defect's structures and on the perfect cell, with the atoms held. Those are the states that were stable in r²SCAN or might become so, with any other spin that lay lowest in PBEsol but that neither of the two could hold, and the hybrid hasn't tested any other charge. The valence-band top is the perfect cell's highest level, moved by r²SCAN's step from its k-point to the true top, and the gap of 5.8 eV is HSE06's by our DFT code. These values leave out spin–orbit coupling, which narrows the ground state's gap by 0.04 eV.", "As the Fermi level rises through the gap, the defect's charge goes from +1 to 0, then −1, then −2. (+1/0) lies 3.88 eV above the valence-band top and 1.92 eV below the conduction-band bottom. (0/−1) lies 4.41 eV above the valence-band top and 1.39 eV below the conduction-band bottom. (−1/−2) lies 4.97 eV above the valence-band top and 0.83 eV below the conduction-band bottom.", "Counting from the valence-band top, the study from r²SCAN's energies, in the same gap, has (+1/0) at 4.04 eV; (0/−1) at 4.53 eV; (−1/−2) at 5.00 eV.", "At a charge of +1, it has 6 O at 1.92 to 1.94 Å, where Ta had 6 O at 1.97 to 2.00 Å. At a charge of 0, with one unpaired electron and 83% of the atoms' spin on one W, it has 6 O at 1.96 to 2.00 Å, where Ta had 6 O at 1.97 to 2.00 Å. At a charge of −1, with two unpaired electrons and 85% of the atoms' spin on one W, it has 6 O at 2.01 to 2.06 Å, where Ta had 6 O at 1.97 to 2.00 Å. At a charge of −2, with three unpaired electrons and 84% of the atoms' spin on one W, it has 6 O at 2.09 Å, where Ta had 6 O at 1.97 to 2.00 Å.", "In the study in r²SCAN, the last electron at a charge of −2 is bound hardly more deeply, if at all, than one that traps itself in the perfect crystal, which gains 0.68 eV with its self-interaction avoided. So it may belong or pass to the host, and that charge may not be stable. In such a compound of Ta, HSE06's gap may be too wide as well as too narrow, and the levels' depths err with it."], "on_the_method": {"known_error": "Twenty donors' levels were 0.13 eV from measured ones on average, but the eight deeper than 0.1 eV were 0.3 off and the worst 1.2."}}, "run_times": {"this_property": ["Our DFT code, r²SCAN single point (20 atoms, 36 k-points): 13 s on 4 vCPUs (Intel Xeon).", "Our DFT code, HSE06 single point with band energies (20 atoms, 24 k-points, bands at 2 k-points): 91 s on 16 vCPUs (AMD EPYC).", "Our DFT code, r²SCAN single point with band energies (20 atoms, 80 k-points, bands at 4 k-points): 25 s on 4 vCPUs (Intel Xeon).", "Our DFT code, r²SCAN DFPT Γ-point phonons, permittivity and Born charges with their ground state (20 atoms, 36 k-points, further k-points of its own for the field's response): 65 s on 16 vCPUs (AMD EPYC).", "pydefect, finite-size charge corrections, 27 runs: 2 to 3 s each on 4 vCPUs, summing to 57 s.", "Its runs, timed or not, include those on the perfect crystal, and the semilocal search for the defect's structures."]}}